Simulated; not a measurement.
{"film": "amorphous In–Ga–Zn oxide (In:Ga:Zn = 10:1:1)", "defect": "two H in an oxygen vacancy", "method": "Plane-wave PAW DFT in VASP 6.6.1, with the potentials In_d, Ga_d_GW, Zn, O and H, at 450 eV, in a periodic amorphous cell of about 72 metal atoms, made self-consistent at the one k-point (¼, ¼, ¼). Each run begins with a rough one in PBEsol, which in a charged cell gives a BRMIX warning, as it starts from neutral atoms. Every run is a single point at a structure that r²SCAN relaxed in our DFT code, in a cell that a learned potential had quenched. A defect's structure is a minimum from a search about one site. It needn't be the lowest there, nor its charge the stable one. The cell has one defect for about 100 O, and a uniform background cancels any charge. Its O are matched to the perfect film's by the least movement, which also names any vacant site, and a distance from the defect is from the nearest of that site and its H. r²SCAN and LAK are meta-GGAs, and HSE06 is a screened hybrid. A shift is a core electron's binding energy, as XPS sees it, less its element's mean in the perfect cell. An initial-state shift has no hole, and is that of the depth of r²SCAN's 1s level, for the metals too. A shift with the hole comes from the cost in total energy of taking an electron from one atom's O 1s, In 3d, Ga 2p or Zn 2p shell and out of the cell, while the valence electrons relax, without spin, and the atoms and the other core electrons are held. That cost less the 1s level's depth is set against its mean over eight O, or two atoms of that metal, drawn at random from the perfect cell, and the difference is added to the initial-state shift. A defect's cell is aligned with the perfect one on the levels of the half of the atoms that lie furthest from the defect. The atoms described are any hydroxyl's O, the nearest metal to any H on metal and, where electrons are trapped, the nearby metal or pair of metals whose spheres gain most s electrons in r²SCAN. Beside an H, those must also match the metals that hold the electrons in our DFT code. If that leaves no O or no metal, the most changed one is added, which is that within 4 Å whose 1s level the defect moves most, up or down. In, Ga and Zn count as bonded to O within 2.65, 2.35 and 2.5 Å, and to H within 2.45, 2.2 and 2.25, and H to O within 1.3.", "film's_making": "The film is modelled by 7 cubic, periodic and stoichiometric cells of 177 atoms, with no surface and no hydrogen of their own. A learned potential cooled each from a melt, at 30 K/ps from 1,900 to 700 K, at no pressure. Most compositions were cooled more slowly, but those like this one then tend to crystallise. 1 more of this film's cells was dropped for beginning to crystallise. r²SCAN relaxed the cells to zero pressure, though a cube keeps a shear stress of about 1 GPa, and aged them: it put a vacancy (neutral, and +2) or a proton at each O, or a hydride beside each metal atom, relaxed, undid that and relaxed again, and kept any form that was over 0.04 eV lower with no O–O or metal–metal bond. A wider search can still find lower ones. A sputtered or ALD film isn't made so, and its structure may differ.", "known_errors": "An initial-state shift can have the wrong sign beside a defect: in our first 450 or so defects, r²SCAN's hole added 0.4 to 1.0 eV at a hydroxyl, and took 0.3 to 1.0 eV from a metal with trapped electrons, 0.2 ± 0.1 from a hydride's metal and 0.1 ± 0.2 from an O beside a vacancy. Beside a charged defect that was alone, with no free carriers, the shifts would be roughly 0.2 eV higher for each positive charge and lower for each negative one, which can be 100% of them, and that isn't added. The few drawn atoms leave the zero of the shifts with a hole unsure by about 0.04 eV, or 8% of a shift of 0.5 eV. In five defects' cells, a cutoff of 600 eV or four k-points moved r²SCAN's shifts by at most 0.01 eV, or 2% of their mean size. Between gases, such shifts were within about 5% of those of PySCF with all electrons, though each metal had only two or three gases. No larger cell was tried, and no second code has repeated a film.", "lab_check": "Against hydroxyls' measured O 1s shifts in eight crystalline hydroxides and oxyhydroxides, r²SCAN's were 14% (0.16 eV) off on average, mostly too small, which passes our bar of 25%. LAK's and HSE06's were 12% off. In amorphous InGaZnO₄, ZnGa₂O₄ and ZnAl₂O₄, seven separations of O 1s from a metal's line, less the same in that metal's own oxide, were 92% (0.23 eV) off in r²SCAN, which misses that bar, though the sources themselves scatter by 0.1 to 0.3 eV. The shifts of metal–metal bonds in GaSe and InSe had the right sign and were 33% too small, but are too few for a test. No shift at a vacancy or a hydride was checked.", "series": "XPS shifts: pairs of H in oxygen vacancies in amorphous In–Ga–Zn oxide (In:Ga:Zn = 10:1:1)", "cell": {"name": "cell 2, site 77", "atoms_with_no_defect": "In60 Ga6 Zn6 O105", "side_Å": 13.31, "film's_density_g/cm³": 6.57}, "charge": "+2", "hydrogen_is": "one H on metal and a hydroxyl", "metals_about_the_vacant_site_in_the_perfect_film": "In2GaZn", "atoms_within_4_Å_of_the_defect_or_described_below,_by_their_numbers_in_this_cell,_xyz_in_Å": "the vacant site: 0.24 0.05 0.40; H 176: 0.00 0.00 0.00; H 177: -3.06 0.93 -0.65; O 144: -3.41 0.70 -1.55; O 162: -2.53 1.16 0.93; In 6: 1.05 0.28 -1.55; Zn 69: 0.00 -1.29 2.13; In 12: -0.73 2.06 0.48; O 82: 0.86 1.80 1.83; Zn 67: -4.31 2.41 -1.98; Ga 64: 2.28 0.63 1.42; O 168: 2.15 -1.26 1.39; In 59: -3.41 -1.08 0.89; O 112: 2.65 1.15 -0.32; Zn 68: -5.27 -0.28 -1.77; O 106: 0.38 2.41 -1.38; O 109: -2.16 -1.73 -0.70; In 51: -2.27 -0.94 -2.65; O 97: -0.70 0.41 -2.87; O 171: -2.58 3.33 -2.43; O 74: -1.90 -0.91 2.53; O 156: 2.17 -1.51 -1.78; O 152: -5.31 -1.28 -0.12; O 73: -4.78 3.71 -0.61; O 91: -0.37 -3.06 1.30; O 159: -6.31 1.31 -1.56; Ga 65: -1.24 -3.24 -0.32; O 125: -4.58 -0.06 2.38; O 103: -4.26 -1.29 -3.15; O 80: 0.96 -0.92 3.82; In 48: -0.88 2.53 -3.12; O 81: -1.29 4.02 0.35; In 11: -2.70 1.07 3.08; In 53: 3.46 -2.11 -0.23", "atoms": [{"line": "O 1s of atom 144", "is": "a hydroxyl's O", "neighbours_(and_how_many_O_each_metal_has)": "Zn at 1.98 Å (5 O), Zn at 2.11 Å (4 O), In at 2.28 Å (5 O); H at 0.994 Å", "from_the_defect_Å": 0.99, "in_the_perfect_film": "Zn at 1.91 Å (5 O), Zn at 2.06 Å (4 O), In at 2.18 Å (5 O), In at 2.21 Å (6 O)", "moved_from_there_Å": 0.21, "initial-state_shift_in_r²SCAN_eV": 0.42, "of_which_the_change_from_the_perfect_film_eV": 0.96, "shift_with_the_hole_eV": {"r²SCAN": 1.18, "LAK": 1.26, "HSE06": 1.16}}, {"line": "In 3d of atom 6", "is": "the nearest metal to an H on metal", "neighbours": "O at 2.13, 2.19, 2.20, 2.24 and 2.26 Å; H at 1.89 Å; nearest metal Ga at 3.23 Å", "from_the_defect_Å": 1.89, "in_the_perfect_film": "O at 2.13, 2.13, 2.18, 2.22, 2.23 and 2.29 Å; nearest metal Ga at 3.10 Å", "moved_from_there_Å": 0.06, "initial-state_shift_in_r²SCAN_eV": 0.41, "of_which_the_change_from_the_perfect_film_eV": 0.23, "shift_with_the_hole_eV": {"r²SCAN": 0.22, "LAK": 0.23, "HSE06": 0.21}}], "other_atoms_within_4_Å": {"columns": "the atom (and its neighbours), its distance from the defect in Å, its initial-state shift in r²SCAN, and the change in that from the perfect film, in eV", "rows": ["O 162 (In3) 1.68 -0.14 0.17", "Zn 69 (4 O) 2.20 0.74 0.71", "In 12 (4 O and 1 H, was 5 O) 2.23 0.34 0.52", "O 82 (In2Ga) 2.34 0.22 0.58", "Zn 67 (5 O) 2.34 -0.35 0.14", "Ga 64 (4 O, was 5 O) 2.35 0.19 0.31", "O 168 (In2GaZn, was In2Ga) 2.51 0.81 0.71", "In 59 (6 O) 2.56 0.27 0.33", "O 112 (In3Ga) 2.75 0.29 0.23", "Zn 68 (4 O) 2.76 -0.03 0.20", "O 106 (In4) 2.80 0.63 0.15", "O 109 (In2Ga) 2.81 0.42 0.43", "In 51 (5 O) 2.85 0.22 0.27", "O 97 (In4) 2.99 0.36 0.10", "O 171 (In2Zn) 3.03 -0.30 -0.01", "O 74 (In3Zn) 3.17 0.36 0.20", "O 156 (In4) 3.19 0.42 -0.02", "O 152 (In3Zn) 3.20 0.11 0.34", "O 73 (In3Zn) 3.27 0.03 0.01", "O 91 (Ga2Zn) 3.29 0.57 0.15", "O 159 (In2Zn2) 3.40 -0.31 0.17", "Ga 65 (4 O) 3.49 0.06 0.18", "O 125 (In4) 3.53 -0.12 0.26", "O 103 (In3Zn) 3.55 0.35 0.12", "O 80 (In2GaZn) 3.63 0.21 0.09", "In 48 (5 O) 3.67 0.25 0.04", "O 81 (In3) 3.70 -0.22 0.19", "In 11 (6 O) 3.75 0.23 0.13", "In 53 (5 O) 3.93 0.49 0.24"]}, "initial-state_shifts_in_r²SCAN_of_the_cell's_103_O_other_than_a_hydroxyl's": {"mean_change_from_the_perfect_film_of_the_18_within_4_Å_eV": 0.21, "greatest_eV": {"here": 1.02, "at_the_same_sites_in_the_perfect_film": 1.03}, "number_over_+0.8_eV": {"here": 3, "at_the_same_sites_in_the_perfect_film": 2}}, "rough_addition_to_the_shifts_beside_the_defect_if_it_were_alone,_with_no_background_or_free_carriers,_as_a_point_charge_in_the_film's_calculated_static_permittivity_eV": 0.35, "mean_seconds_for_one_hole_on_16_vCPUs,_with_the_last_two_starting_from_r²SCAN's_orbitals": {"the start in PBEsol": 246, "r²SCAN": 401, "LAK": 494, "HSE06": 2400}, "run_times": ["r²SCAN ground state, with core levels and field gradients, in VASP, 2 runs (177 to 178 atoms): 625 to 630 s each on 16 vCPUs (AMD EPYC, Intel Xeon).", "single points with a core hole in r²SCAN, then LAK, then HSE06, in VASP, 2 runs (178 atoms): 2,399 to 4,687 s each on 16 vCPUs (AMD EPYC, Intel Xeon).", "LAK ground state, with core levels and field gradients, in VASP (178 atoms): 790 s on 16 vCPUs (AMD EPYC).", "HSE06 ground state, with core levels and field gradients, in VASP (178 atoms): 3,837 s on 16 vCPUs (AMD EPYC)."]}